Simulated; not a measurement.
{"formula": "C15H12Cl2N2", "space_group": "P-1", "property": "Bader charges", "method": {"name": "r²SCAN+rVV10, with Bader's analysis of the density", "program": "our DFT code", "known_error": "In our tests on over 100 crystals, our DFT code's and VASP's mean charges of an element differed by 0.01 e in the median, and by about 0.3 e at most, in perchlorates, where our DFT code's match a calculation with all the electrons."}, "notes": ["Sites are numbered by element in the order of the structure's list, and are given only where an element's atoms differ by 0.05 e or more.", "A Bader charge is not an oxidation state: in a salt it's usually smaller, and in an alloy it also counts how the atoms share the space.", "Our own script averages the atoms' charges, and gives any maximum of the density on a bond between two like atoms of a non-metal or metalloid to those atoms.", "The remaining notes are on the crystal's structure and ground state.", "In a crystal of molecules, the gap in r²SCAN+rVV10 was typically 35 to 45% narrower than by G₀W₀ in our tests."], "values": {"mean_charges_e": {"C": 0.13, "H": 0.06, "N": -1.12, "Cl": -0.26}, "charges_of_unlike_sites_e": {"C1": 0.0, "C2": 0.34, "C3": -0.03, "C4": -0.05, "C5": 0.01, "C6": 0.02, "C7": 0.01, "C8": 0.04, "C9": 0.35, "C10": 0.35, "C11": -0.02, "C12": 0.01, "C13": -0.02, "C14": 0.67, "C15": 0.34}, "mean_basin_volumes_Å3": {"C": 9.8, "H": 6.3, "N": 11.4, "Cl": 30.3}}, "structure": {"cell": {"a": 6.19, "b": 10.031, "c": 10.618, "alpha": 83.29, "beta": 77.44, "gamma": 80.1}, "sites": [["C", "2i", 0.0192, 0.2986, 0.3819], ["C", "2i", 0.033, 0.0421, 0.7465], ["C", "2i", 0.0466, 0.1337, 0.8471], ["C", "2i", 0.0416, 0.185, 0.4686], ["C", "2i", 0.0609, 0.3202, 0.0213], ["C", "2i", 0.1324, 0.7354, 0.9726], ["C", "2i", 0.1411, 0.8286, 0.0574], ["C", "2i", 0.1567, 0.3962, 0.3751], ["C", "2i", 0.1953, 0.1692, 0.55], ["C", "2i", 0.243, 0.1883, 0.8405], ["C", "2i", 0.2477, 0.2811, 0.9278], ["C", "2i", 0.3096, 0.3824, 0.4551], ["C", "2i", 0.3272, 0.2707, 0.5453], ["C", "2i", 0.4263, 0.0335, 0.6828], ["C", "2i", 0.4759, 0.2646, 0.6422], ["H", "2i", 0.0376, 0.9365, 0.7875], ["H", "2i", 0.0613, 0.8932, 0.5285], ["H", "2i", 0.0645, 0.3935, 0.0877], ["H", "2i", 0.102, 0.6895, 0.68], ["H", "2i", 0.1263, 0.9279, 0.2851], ["H", "2i", 0.295, 0.8684, 0.0533], ["H", "2i", 0.3473, 0.7485, 0.4055], ["H", "2i", 0.3996, 0.3241, 0.921], ["H", "2i", 0.4106, 0.4617, 0.4495], ["H", "2i", 0.4325, 0.9444, 0.7521], ["H", "2i", 0.4411, 0.3603, 0.6876], ["H", "2i", 0.4305, 0.9807, 0.3976], ["N", "2i", 0.2193, 0.0483, 0.6342], ["N", "2i", 0.4385, 0.1539, 0.7443], ["Cl", "2i", 0.1344, 0.5398, 0.2672], ["Cl", "2i", 0.371, 0.6823, 0.8579]], "relaxed_in": "r²SCAN+rVV10", "starting_structure": "a measured one from the Crystallography Open Database"}, "ground_state": {"method": "r²SCAN+rVV10", "program": "our DFT code", "energy_above_hull_meV_per_atom": 295, "magnetic_order": "none"}, "notes_on_the_results": {"notes": ["The basins leave out 3% of the cell, where the density is under 0.001 electrons per bohr³."]}, "run_times": {"this_property": ["Our DFT code, r²SCAN+rVV10 single point with Bader charges (62 atoms, 72 k-points): 32 s on 16 vCPUs (AMD EPYC)."]}}